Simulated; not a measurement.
{"formula": "Rb2LiFeF6", "space_group": "R-3m", "property": "magnetic ordering temperature, exchange couplings and magnons", "method": {"name": "r²SCAN+U (U = 2.5 eV on Fe) fit to collinear orders' energies, with a classical Monte Carlo", "program": "The DFT code and UppASD 6.0.2", "known_error": "On oxides and fluorides with a U it was mostly too low, and came within a quarter of the measured ordering temperature for 7 of 9 in our first test but only 1 of 11 in a second, where it gave 0.1 to 2 times the measured one, and it was far too high for a ferromagnetic iodide."}, "notes": ["These values belong to the calculated collinear order, which may well not be the real one, and another order would have others.", "The couplings are from the energies of collinear orders, with the relaxed crystal held. 11 runs were made, in cells of up to 40 atoms. The k-meshes have 16 to 32 points.", "The model leaves out anisotropy, which can hold a collinear order against a small gain.", "The Curie–Weiss temperature is much rougher than an ordering temperature, and can have the wrong sign where couplings compete.", "A coupling's neighbours are the number of such pairs that an atom of its first site has, on average.", "With the same couplings, quantum spins S would have mean-field and Curie–Weiss temperatures (S + 1)/S times as large as these classical ones.", "With a U the couplings and magnons may still be too strong. Classical spins order too low, which can hide that in the temperature.", "An element's sites are numbered as they come in the structure.", "The remaining notes are on the crystal's structure and ground state.", "In our tests on five chlorides and bromides, the gap in r²SCAN with a U was up to 1.5 eV too narrow. We have tested no fluoride, whose gap may be several eV too narrow.", "r²SCAN+U can choose the wrong magnetic order, or give one to a crystal that really has none."], "caution": "Some of these results are doubtful; see the notes after them.", "structure": {"cell": {"a": 5.869, "c": 28.662}, "sites": [["Rb", "6c", 0, 0, 0.1273], ["Rb", "6c", 0, 0, 0.2836], ["Li", "6c", 0, 0, 0.4038], ["Fe", "3a", 0, 0, 0], ["Fe", "3b", 0, 0, 0.5], ["F", "18h", 0.1502, 0.8498, 0.4585], ["F", "18h", 0.1587, 0.8413, 0.0386]], "relaxed_in": "r²SCAN+U (U = 2.5 eV on Fe)", "starting_structure": "a calculated one from the Materials Project"}, "values": {"curie_temperature_K": null, "mean_field_temperature_K": null, "curie_weiss_temperature_K": -3.1, "model_keeps_the_order": false, "magnon_bandwidth_meV": null, "mean_spins_with_what_they_induce_μB": {"Fe1": 5.0, "Fe2": 5.0}, "chief_couplings": [{"pair": "Fe1–Fe2", "distance_Å": 5.86, "neighbours": 6, "spins": "opposed", "J_meV": -0.08}, {"pair": "Fe1–Fe2", "distance_Å": 8.29, "neighbours": 6, "spins": "opposed", "J_meV": 0.0}, {"pair": "Fe1–Fe1", "distance_Å": 5.87, "neighbours": 6, "spins": "parallel", "J_meV": -0.06}, {"pair": "Fe2–Fe2", "distance_Å": 5.87, "neighbours": 6, "spins": "parallel", "J_meV": -0.04}]}, "ground_state": {"method": "r²SCAN+U", "program": "dft", "energy_above_hull_meV_per_atom": 0, "magnetic_order": "ferrimagnetic", "kind_of_order_is_decided_in_this_method": false}, "notes_on_the_results": {"notes": ["They are fitted to E = −Σ J e·e over pairs of unit vectors, so a positive J favours parallel spins. There are 4 couplings, out to 8.3 Å, which take in those of longer bonds. The fit misses the energies by 0.00 meV per spin, where those energies span 0.55 meV per spin. One of the orders lies 0.06 meV per spin below the calculated order.", "All of one atom's couplings add up to: Fe1 +0.11, Fe2 +0.23 meV. In such a sum each counts as positive where it favours this order. In the model, parallel spins lie 0.49 meV per spin above this order, with the structure held.", "Cooled in UppASD, the model ends in a spiral or canted state, 0.06 meV per spin below this order. That gain is 42.0% of the cooled state's energy. In that state the Fe1–Fe2 pairs at 5.86 Å that are opposed in this order have a mean cosine of −0.49, and the Fe1–Fe1 pairs at 5.87 Å that are parallel in this order have a mean cosine of −0.14.", "In a classical Monte Carlo (UppASD) the cooled state orders at 0.38 K, against 1.1 K in mean field. Since that state isn't the collinear order that was calculated, neither of its temperatures is given as a value.", "The remaining notes are on the crystal's structure and ground state.", "The magnetic order is undecided, since the lowest states are too close to rank with confidence. Its opposed Fe moments are equal, as in an antiferromagnet, and it counts as ferrimagnetic only because no symmetry relates their sites."]}, "run_times": {"this_property": ["r²SCAN+U single point, 4 runs (spin-polarised): from 10 s (20 atoms, 32 k-points) to 22 s (40 atoms, 16 k-points) on 4 vCPUs (AMD EPYC), summing to 59 s.", "r²SCAN+U single point, 7 runs (40 atoms, 16 k-points, spin-polarised): 9 to 16 s each on 16 vCPUs (AMD EPYC), summing to 87 s.", "UppASD, classical Heisenberg Monte Carlo temperature scan with the model's ground state (2 spins and 18 couplings per cell, supercells of some thousands of spins): 28 s on 16 vCPUs (AMD EPYC).", "Together these used 35 vCPU-minutes."]}}